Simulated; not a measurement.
{"formula": "Sc12C5S", "space_group": "C2/m", "property": "plasma frequency and Fermi velocity", "method": {"name": "r²SCAN", "program": "The DFT code and BoltzTraP2 26.3.1", "known_error": "In our tests on 28 metals, its plasma frequencies missed the measured ones by 13% in the median and were mostly too high, most of all in the magnets Fe and FeSn, at 1.7 and 2.6 times the measured."}, "notes": ["BoltzTraP2 interpolated the bands from 475 irreducible k-points. The sums over the Fermi surface are at 300 K, without spin–orbit coupling. The plasma frequency is Drude's, unscreened. All electrons are taken to have one mean free path λ, which isn't calculated. Correlations that make electrons heavier are left out.", "These are the figures of the magnetic order that is given, and can change much with that order."], "caution": "The crystal's structure or ground state is in some doubt; see the notes after the results.", "structure": {"cell": {"a": 5.848, "b": 10.13, "c": 11.281, "beta": 99.97}, "sites": [["Sc", "4i", 0.0962, 0, 0.3808], ["Sc", "4i", 0.2957, 0, 0.8909], ["Sc", "8j", 0.1422, 0.318, 0.3808], ["Sc", "8j", 0.2026, 0.1673, 0.1094], ["C", "2a", 0, 0, 0], ["C", "4g", 0, 0.3335, 0], ["C", "4h", 0, 0.1667, 0.5], ["S", "2d", 0, 0.5, 0.5]], "relaxed_in": "r²SCAN", "starting_structure": "a calculated one from the Alexandria database"}, "values": {"plasma_frequency_eV": 1.49, "rms_fermi_velocity_1e5_m_per_s": 1.97, "resistivity_times_mean_free_path_1e-16_ohm_m2": 48.6, "lowest_plasma_frequency_eV": 0.68, "highest_plasma_frequency_eV": 1.78, "resistivity_times_mean_free_path_along_best_axis_1e-16_ohm_m2": 35.0, "resistivity_times_mean_free_path_along_worst_axis_1e-16_ohm_m2": 188, "spin_polarisation_of_current_percent": -28}, "ground_state": {"method": "r²SCAN", "program": "dft", "energy_above_hull_meV_per_atom": 29, "magnetic_order": "ferrimagnetic", "kind_of_order_is_decided_in_this_method": false}, "notes_on_the_results": {"notes": ["The plasma frequency is 1.78 eV along b, 1.75 along a and 0.68 normal to the ab plane, with a root mean square of 1.49.", "The resistivity times λ is 35.0 × 10⁻¹⁶ Ω m² along b, 35.9 along a and 188 normal to the ab plane, with a harmonic mean of 48.6.", "The mean plasma frequency is 0.90 eV for the majority spin and 1.19 eV for the minority spin, which add in squares. In these sums the two spins have 0.13 and 0.27 states per eV and atom, with root-mean-square velocities of 2.07 and 1.92 × 10⁵ m/s. With one relaxation time, the current's spin polarisation is 28%, in favour of the minority spin.", "The remaining notes are on the crystal's structure and ground state.", "The magnetic order is undecided, since a rougher run with opposed spins, which are slight within the atomic spheres, ended near or below parallel spins and wasn't followed up. DFT often gives a metal weak moments that the real one lacks, so this one's may not be real."]}, "run_times": {"this_property": ["r²SCAN single point with band energies, 5 runs (18 atoms, 300 k-points, spin-polarised): from 63 s (bands at 78 k-points) to 2.3 min (bands at 320 k-points) on 16 vCPUs (AMD EPYC), summing to 9.1 min.", "BoltzTraP2, band interpolation and Boltzmann transport, 3 runs (18 atoms): from 5 s (18 bands, 78 irreducible k-points) to 8 s (19 bands, 475 irreducible k-points) on 4 vCPUs (AMD EPYC), summing to 18 s.", "Together these used 2.5 vCPU-hours."]}}